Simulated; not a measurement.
{"formula": "CaNiO3", "space_group": "P6_3mc", "property": "Bader charges", "method": {"name": "r²SCAN+U (U = 2.4 eV on Ni), with Bader's analysis of the density", "program": "our DFT code", "known_error": "In our tests on over 100 crystals, our DFT code's and VASP's mean charges of an element differed by 0.01 e in the median, and by about 0.3 e at most, in perchlorates, where our DFT code's match a calculation with all the electrons."}, "notes": ["A Bader charge is not an oxidation state: in a salt it's usually smaller, and in an alloy it also counts how the atoms share the space.", "Our own script averages the atoms' charges, and gives any maximum of the density on a bond between two like atoms of a non-metal or metalloid to those atoms.", "The remaining notes are on the crystal's structure and ground state.", "In a compound of low-spin Fe, Co or Ni without moments, the gap in r²SCAN+U can be too wide as well as too narrow."], "caution": "The crystal's structure or ground state is in some doubt; see the notes after the results.", "structure": {"cell": {"a": 5.205, "c": 4.783}, "sites": [["Ca", "2b", "1/3", "2/3", 0], ["Ni", "2a", 0, 0, 0.1341], ["O", "6c", 0.1569, 0.8431, 0.3802]], "relaxed_in": "r²SCAN+U (U = 2.4 eV on Ni)", "starting_structure": "a calculated one from the Materials Project"}, "values": {"mean_charges_e": {"Ca": 1.66, "Ni": 1.48, "O": -1.05}, "mean_basin_volumes_Å3": {"Ca": 12.4, "Ni": 6.4, "O": 12.4}}, "ground_state": {"method": "r²SCAN+U", "program": "our DFT code", "energy_above_hull_meV_per_atom": 66, "magnetic_order": "none"}, "notes_on_the_results": {"notes": ["The remaining notes are on the crystal's structure and ground state.", "The crystal's relaxation moved far from the starting structure.", "Another structure of this formula, one from our own calculations in space group P6_322, lies 55 meV per atom below the crystal."]}, "run_times": {"this_property": ["Our DFT code, r²SCAN+U single point with Bader charges (10 atoms, 392 k-points): 22 s on 4 vCPUs (Intel Xeon)."]}}